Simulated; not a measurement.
{"series": "on α-cristobalite SiO₂(101) with 4.9 single silanols per nm²: ZrL₄ binds at O–H and loses L as HL", "what_changes": "the ligand L", "about": "These values are gathered from the members' own records, and the series may have further members that aren't given here. A pair of members is compared in the methods that have both. The methods disagree on it if two put it in opposite orders, each by more than any stated margin, and it's otherwise too close to tell if one is within that margin. Signs are counted likewise. A percentage is null where the mean size is within the margin. Agreement between methods doesn't show that they're right.", "quantities": [{"quantity": "the adsorption energy, in eV", "methods_and_checks": ["Plane-wave PAW DFT on slabs in the DFT code, with no zero-point terms. A learned potential proposed the structures, r²SCAN+rVV10 converged them, and any other method is a single point on those. This sort of step missed our check against measurements. Against 4 measured apparent activation energies, of silanes with silica's OH and of water with Al–CH₃, with zero-point terms added, r²SCAN+rVV10 was off by 0.27 eV on average (31% of their mean size), and too low in 2. On the same structures the error was 0.26 eV (30%) in HSE06-D3(BJ), 0.28 eV (33%) in rev-vdW-DF2, 0.48 eV (56%) in RPBE. Of 5 differences over 0.3 eV between those cases, r²SCAN+rVV10 had the right sign in 3, and was off by 0.45 eV (55%) on average. One reference was measured in supercritical CO₂, and one is our slope through two measured rates. No barrier of a metal precursor, or on a nitride, was checked. As a rough test of energies, one molecule's ligand exchanges in r²SCAN+rVV10 released this share of a whole cycle's measured heat, which includes the film's condensation: 72% for Al₂O₃. RPBE has no dispersion term, so can put a state that dispersion binds, as it does a large adsorbed molecule, far too high. The methods' agreement is therefore also counted without it."], "members": [{"member": "Cl", "note": "Its own record lists a doubt.", "r²SCAN+rVV10": -1.18, "HSE06-D3(BJ)": -1.22, "rev-vdW-DF2": -0.94, "RPBE": 0.19, "ωB97M-V": -1.24}, {"member": "NMe₂", "r²SCAN+rVV10": -1.12, "HSE06-D3(BJ)": -1.15, "rev-vdW-DF2": -0.97, "RPBE": 0.24, "ωB97M-V": -1.03}], "agreement": {"margin": 0.03, "all methods but RPBE": {"on_each_member's_sign": {"agree": 2, "disagree": 0}, "on_each_pair's_order": {"agree": 0, "disagree": 0, "too_close_to_tell": 1}}, "all methods": {"on_each_member's_sign": {"agree": 0, "disagree": 2}, "on_each_pair's_order": {"agree": 0, "disagree": 0, "too_close_to_tell": 1}}, "HSE06-D3(BJ) against r²SCAN+rVV10": {"on_each_member's_sign": {"agree": 2, "disagree": 0}, "on_each_pair's_order": {"agree": 1, "disagree": 0}, "mean_difference": -0.035, "mean_absolute_difference_as_percent_of_the_mean_size": 3.0, "mean_absolute_difference_in_changes_between_members_as_percent_of_their_mean_size": 16.7}, "rev-vdW-DF2 against r²SCAN+rVV10": {"on_each_member's_sign": {"agree": 2, "disagree": 0}, "on_each_pair's_order": {"agree": 0, "disagree": 0, "too_close_to_tell": 1}, "mean_difference": 0.195, "mean_absolute_difference_as_percent_of_the_mean_size": 17.0, "mean_absolute_difference_in_changes_between_members_as_percent_of_their_mean_size": 150.0}, "ωB97M-V against r²SCAN+rVV10": {"on_each_member's_sign": {"agree": 2, "disagree": 0}, "on_each_pair's_order": {"agree": 1, "disagree": 0}, "mean_difference": 0.015, "mean_absolute_difference_as_percent_of_the_mean_size": 6.5, "mean_absolute_difference_in_changes_between_members_as_percent_of_their_mean_size": 250.0}, "RPBE against r²SCAN+rVV10": {"on_each_member's_sign": {"agree": 0, "disagree": 2}, "on_each_pair's_order": {"agree": 1, "disagree": 0}, "mean_difference": 1.36, "mean_absolute_difference_as_percent_of_the_mean_size": 118.7, "mean_absolute_difference_in_changes_between_members_as_percent_of_their_mean_size": 16.7}}}, {"quantity": "the reaction energy, in eV", "methods_and_checks": ["Plane-wave PAW DFT on slabs in the DFT code, with no zero-point terms. A learned potential proposed the structures, r²SCAN+rVV10 converged them, and any other method is a single point on those. This sort of step missed our check against measurements. Against 4 measured apparent activation energies, of silanes with silica's OH and of water with Al–CH₃, with zero-point terms added, r²SCAN+rVV10 was off by 0.27 eV on average (31% of their mean size), and too low in 2. On the same structures the error was 0.26 eV (30%) in HSE06-D3(BJ), 0.28 eV (33%) in rev-vdW-DF2, 0.48 eV (56%) in RPBE. Of 5 differences over 0.3 eV between those cases, r²SCAN+rVV10 had the right sign in 3, and was off by 0.45 eV (55%) on average. One reference was measured in supercritical CO₂, and one is our slope through two measured rates. No barrier of a metal precursor, or on a nitride, was checked. As a rough test of energies, one molecule's ligand exchanges in r²SCAN+rVV10 released this share of a whole cycle's measured heat, which includes the film's condensation: 72% for Al₂O₃. RPBE has no dispersion term, so can put a state that dispersion binds, as it does a large adsorbed molecule, far too high. The methods' agreement is therefore also counted without it."], "members": [{"member": "Cl", "note": "Its own record lists a doubt.", "r²SCAN+rVV10": -0.62, "HSE06-D3(BJ)": -0.72, "rev-vdW-DF2": -0.49, "RPBE": 0.16, "ωB97M-V": -0.74}, {"member": "NEtMe", "note": "Its own record lists a doubt.", "r²SCAN+rVV10": -2.07, "HSE06-D3(BJ)": -2.11, "rev-vdW-DF2": -1.87, "RPBE": -0.71, "ωB97M-V": -2.12}, {"member": "NMe₂", "note": "In RPBE another of its products lies lower.", "r²SCAN+rVV10": -1.9, "HSE06-D3(BJ)": -1.94, "rev-vdW-DF2": -1.72, "RPBE": -0.79, "ωB97M-V": -1.94}], "agreement": {"margin": 0.03, "all methods but RPBE": {"on_each_member's_sign": {"agree": 3, "disagree": 0}, "on_each_pair's_order": {"agree": 3, "disagree": 0}}, "all methods": {"on_each_member's_sign": {"agree": 2, "disagree": 1}, "on_each_pair's_order": {"agree": 2, "disagree": 1}}, "HSE06-D3(BJ) against r²SCAN+rVV10": {"on_each_member's_sign": {"agree": 3, "disagree": 0}, "on_each_pair's_order": {"agree": 3, "disagree": 0}, "mean_difference": -0.06, "mean_absolute_difference_as_percent_of_the_mean_size": 3.9, "mean_absolute_difference_in_changes_between_members_as_percent_of_their_mean_size": 4.1}, "rev-vdW-DF2 against r²SCAN+rVV10": {"on_each_member's_sign": {"agree": 3, "disagree": 0}, "on_each_pair's_order": {"agree": 3, "disagree": 0}, "mean_difference": 0.17, "mean_absolute_difference_as_percent_of_the_mean_size": 11.1, "mean_absolute_difference_in_changes_between_members_as_percent_of_their_mean_size": 4.8}, "ωB97M-V against r²SCAN+rVV10": {"on_each_member's_sign": {"agree": 3, "disagree": 0}, "on_each_pair's_order": {"agree": 3, "disagree": 0}, "mean_difference": -0.07, "mean_absolute_difference_as_percent_of_the_mean_size": 4.6, "mean_absolute_difference_in_changes_between_members_as_percent_of_their_mean_size": 5.5}, "RPBE against r²SCAN+rVV10": {"on_each_member's_sign": {"agree": 2, "disagree": 1}, "on_each_pair's_order": {"agree": 2, "disagree": 1}, "mean_difference": 1.08, "mean_absolute_difference_as_percent_of_the_mean_size": 70.8, "mean_absolute_difference_in_changes_between_members_as_percent_of_their_mean_size": 40.0}}}]}